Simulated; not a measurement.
{"material": "amorphous Tb₀.₈Ge₀.₂O₁.₁₆N₀.₂₉ on 4H-SiC", "family": "amorphous insulators on GaN and silicon carbide", "design": {"channel": "4H-SiC", "host": "Tb", "guest": "Ge", "share": 0.2, "nitrogen": 0.2}, "what": "one periodic stack of amorphous Tb₀.₈Ge₀.₂O₁.₁₆N₀.₂₉ and 4H-SiC(0001), with two interfaces", "formula": "Tb32C120Ge8H24N14O55Si120", "method": "Quenched from the melt with the learned potential PET-MAD, and partly relaxed in r²SCAN (our DFT code) with the channel's inner planes held. The barriers use this stack's line-up, HSE06 edges for the channel, and dielectric-dependent PBE0 edges for the vibrating glass. The channel is two mirrored halves, whose backs are capped with hydrogen and face each other across a gap.", "check_against_measurements": {"summary": "Barriers for holes were compared with 18 photoemission values from three groups, mostly of simple oxides on GaN. A change of insulator within one group's values was 0.63 eV off, against 1.03 eV for predicting no change, but among the metal oxides alone it was hardly better than predicting no change. Barriers for electrons failed the same check (1.6 eV off, no better than no change), and oxynitrides, the interface's own dipole and the other properties are unchecked.", "properties": {"barrier for holes": {"bar": "missed, with an error in a change of 0.63 eV, where 0.5 was allowed and predicting no change gives 1.03", "least_change_taken_as_resolved": "0.65 eV"}}, "failed": {"barrier for electrons": "an error in a change of 1.63 eV, against a bar of 0.50 and 1.60 for predicting no change"}}, "known_limit": "Against 12 measured cases on GaN and SiC, ten of this method's conduction edges were within about 0.8 eV, as often high as low. MgO's was about 3 eV too low, and that of an oxide of Al and Ti 1.5 eV too high. So a change in the barrier for electrons between insulators was no better than predicting none. Where our DFT code holds a lanthanide's 4f shell in the core, it uses pslibrary's PAW files with an added f projector. That projector was set by agreement with VASP, so a repeat in VASP isn't wholly independent.", "caveats": ["The learned potential treated Tb as Y. DFT has Tb with its 4f shell in the core, so the edges leave out any 4f levels.", "By our own rule, a cell is partly crystallised if its cations' strongest Bragg peak is over half a perfect crystal's. Glassy ones have 0.15 to 0.4 of it, and some lie between.", "The hybrid's gaps of these glasses can miss those of real films by about 2 eV either way. Silica's is 9.9 eV against a measured 8.9 (Afanas'ev and Stesmans, 2000), and MgO's barriers on GaN are 2.3 eV for holes and 0.1 for electrons, against a measured 1.2 and 2.8 (Supardan and colleagues, 2019)."], "quench_ps": 13.8, "partly_crystallised": false, "strongest_bragg_peak_of_the_cations": 0.223, "barriers_ev": {"electrons": -0.655, "holes": 1.649}, "r2scan_gap_at_one_k_point_ev": 1.676, "largest_force_left_ev_angstrom": 0.066, "structure_from_learned_potential": {"lattice_angstrom": [[9.228, 5.328, 0.0], [-9.228, 5.328, 0.0], [0.0, 0.0, 46.163]], "sites_fractional": [["Si", 0.9948, 0.5012, 0.5938], ["Si", 0.171, 0.8334, 0.5941], ["Si", 0.9934, 0.9966, 0.5924], ["Si", 0.1643, 0.3283, 0.5927], ["Si", 0.3247, 0.6582, 0.5926], ["Si", 0.331, 0.1682, 0.5942], ["Si", 0.4975, 0.5, 0.5945], ["Si", 0.6635, 0.8329, 0.5956], ["Si", 0.5015, 0.0093, 0.5947], ["Si", 0.6634, 0.337, 0.5938], ["Si", 0.833, 0.6689, 0.595], ["Si", 0.8285, 0.167, 0.5946], ["C", 0.1632, 0.6651, 0.5794], ["C", 0.3337, 0.0034, 0.5806], ["C", 0.1632, 0.1635, 0.5799], ["C", 0.3301, 0.4955, 0.5796], ["C", 0.4955, 0.8335, 0.5821], ["C", 0.4959, 0.3335, 0.5801], ["C", 0.6656, 0.6682, 0.5811], ["C", 0.8276, 0.9995, 0.5803], ["C", 0.6663, 0.1705, 0.5799], ["C", 0.8306, 0.5025, 0.5802], ["C", 0.0009, 0.8327, 0.5805], ["C", 0.9983, 0.333, 0.581], ["Si", 0.1658, 0.6664, 0.539], ["Si", 0.3337, 0.0009, 0.5394], ["Si", 0.1664, 0.1662, 0.5389], ["Si", 0.3328, 0.499, 0.5389], ["Si", 0.4995, 0.8337, 0.54], ["Si", 0.4992, 0.3333, 0.5394], ["Si", 0.6667, 0.6671, 0.5398], ["Si", 0.8317, 0.9996, 0.5394], ["Si", 0.6665, 0.1672, 0.5393], ["Si", 0.8328, 0.5008, 0.5394], ["Si", 0.0, 0.8327, 0.5394], ["Si", 0.9996, 0.3332, 0.5395], ["C", 0.1667, 0.5, 0.5256], ["C", 0.3333, 0.8333, 0.5256], ["C", 0.1667, 1.0, 0.5256], ["C", 0.3333, 0.3333, 0.5256], ["C", 0.5, 0.6667, 0.5256], ["C", 0.5, 0.1667, 0.5256], ["C", 0.6667, 0.5, 0.5256], ["C", 0.8333, 0.8333, 0.5256], ["C", 0.6667, 1.0, 0.5256], ["C", 0.8333, 0.3333, 0.5256], ["C", 0.0, 0.6667, 0.5256], ["C", 0.0, 0.1667, 0.5256], ["Si", 0.1667, 0.5, 0.4846], ["Si", 0.3333, 0.8333, 0.4846], ["Si", 0.1667, 1.0, 0.4846], ["Si", 0.3333, 0.3333, 0.4846], ["Si", 0.5, 0.6667, 0.4846], ["Si", 0.5, 0.1667, 0.4846], ["Si", 0.6667, 0.5, 0.4846], ["Si", 0.8333, 0.8333, 0.4846], ["Si", 0.6667, 1.0, 0.4846], ["Si", 0.8333, 0.3333, 0.4846], ["Si", 0.0, 0.6667, 0.4846], ["Si", 0.0, 0.1667, 0.4846], ["C", 0.1667, 0.6667, 0.4709], ["C", 0.3333, 0.0, 0.4709], ["C", 0.1667, 0.1667, 0.4709], ["C", 0.3333, 0.5, 0.4709], ["C", 0.5, 0.8333, 0.4709], ["C", 0.5, 0.3333, 0.4709], ["C", 0.6667, 0.6667, 0.4709], ["C", 0.8333, 0.0, 0.4709], ["C", 0.6667, 0.1667, 0.4709], ["C", 0.8333, 0.5, 0.4709], ["C", 0.0, 0.8333, 0.4709], ["C", 0.0, 0.3333, 0.4709], ["Si", 0.1667, 0.6667, 0.43], ["Si", 0.3333, 0.0, 0.43], ["Si", 0.1667, 0.1667, 0.43], ["Si", 0.3333, 0.5, 0.43], ["Si", 0.5, 0.8333, 0.43], ["Si", 0.5, 0.3333, 0.43], ["Si", 0.6667, 0.6667, 0.43], ["Si", 0.8333, 0.0, 0.43], ["Si", 0.6667, 0.1667, 0.43], ["Si", 0.8333, 0.5, 0.43], ["Si", 0.0, 0.8333, 0.43], ["Si", 0.0, 0.3333, 0.43], ["C", 1.0, 0.5, 0.4165], ["C", 0.1667, 0.8333, 0.4165], ["C", 0.0, 0.0, 0.4165], ["C", 0.1667, 0.3333, 0.4165], ["C", 0.3333, 0.6667, 0.4165], ["C", 0.3333, 0.1667, 0.4165], ["C", 0.5, 0.5, 0.4165], ["C", 0.6667, 0.8333, 0.4165], ["C", 0.5, 1.0, 0.4165], ["C", 0.6667, 0.3333, 0.4165], ["C", 0.8333, 0.6667, 0.4165], ["C", 0.8333, 0.1667, 0.4165], ["Si", 1.0, 0.5, 0.3755], ["Si", 0.1667, 0.8333, 0.3755], ["Si", 0.0, 0.0, 0.3755], ["Si", 0.1667, 0.3333, 0.3755], ["Si", 0.3333, 0.6667, 0.3755], ["Si", 0.3333, 0.1667, 0.3755], ["Si", 0.5, 0.5, 0.3755], ["Si", 0.6667, 0.8333, 0.3755], ["Si", 0.5, 1.0, 0.3755], ["Si", 0.6667, 0.3333, 0.3755], ["Si", 0.8333, 0.6667, 0.3755], ["Si", 0.8333, 0.1667, 0.3755], ["C", 0.1667, 0.6667, 0.3618], ["C", 0.3333, 0.0, 0.3618], ["C", 0.1667, 0.1667, 0.3618], ["C", 0.3333, 0.5, 0.3618], ["C", 0.5, 0.8333, 0.3618], ["C", 0.5, 0.3333, 0.3618], ["C", 0.6667, 0.6667, 0.3618], ["C", 0.8333, 0.0, 0.3618], ["C", 0.6667, 0.1667, 0.3618], ["C", 0.8333, 0.5, 0.3618], ["C", 0.0, 0.8333, 0.3618], ["C", 0.0, 0.3333, 0.3618], ["H", 0.1667, 0.6667, 0.3386], ["H", 0.3333, 0.0, 0.3386], ["H", 0.1667, 0.1667, 0.3386], ["H", 0.3333, 0.5, 0.3386], ["H", 0.5, 0.8333, 0.3386], ["H", 0.5, 0.3333, 0.3386], ["H", 0.6667, 0.6667, 0.3386], ["H", 0.8333, 0.0, 0.3386], ["H", 0.6667, 0.1667, 0.3386], ["H", 0.8333, 0.5, 0.3386], ["H", 0.0, 0.8333, 0.3386], ["H", 0.0, 0.3333, 0.3386], ["Si", 0.0072, 0.5071, 0.9986], ["Si", 0.1786, 0.8401, 0.9968], ["Si", 0.0042, 0.0051, 0.9979], ["Si", 0.1664, 0.3357, 0.9993], ["Si", 0.3355, 0.6655, 0.9996], ["Si", 0.3327, 0.172, 1.0], ["Si", 0.4979, 0.5, 0.0005], ["Si", 0.6704, 0.8376, 0.0077], ["Si", 0.5054, 0.0064, 0.0001], ["Si", 0.6705, 0.3407, 0.9973], ["Si", 0.8423, 0.675, 0.0015], ["Si", 0.8378, 0.1769, 0.9975], ["C", 0.173, 0.6721, 0.0129], ["C", 0.3386, 0.0057, 0.0133], ["C", 0.1663, 0.1701, 0.0137], ["C", 0.3337, 0.5009, 0.014], ["C", 0.5015, 0.8357, 0.0134], ["C", 0.5035, 0.3373, 0.0135], ["C", 0.6688, 0.6687, 0.0139], ["C", 0.8361, 0.0066, 0.0126], ["C", 0.6713, 0.1734, 0.0125], ["C", 0.8372, 0.5044, 0.013], ["C", 0.0089, 0.8405, 0.013], ["C", 0.0019, 0.3376, 0.0133], ["Si", 0.1672, 0.6674, 0.0538], ["Si", 0.3337, 0.0009, 0.054], ["Si", 0.1666, 0.167, 0.0542], ["Si", 0.3322, 0.4992, 0.0546], ["Si", 0.4992, 0.8337, 0.0552], ["Si", 0.5006, 0.3335, 0.0542], ["Si", 0.6669, 0.6661, 0.0555], ["Si", 0.8348, 0.0024, 0.0548], ["Si", 0.6677, 0.1689, 0.0538], ["Si", 0.8342, 0.5002, 0.054], ["Si", 0.0032, 0.8351, 0.0539], ["Si", 0.0001, 0.3342, 0.054], ["C", 0.1667, 0.5, 0.0681], ["C", 0.3333, 0.8333, 0.0681], ["C", 0.1667, 1.0, 0.0681], ["C", 0.3333, 0.3333, 0.0681], ["C", 0.5, 0.6667, 0.0681], ["C", 0.5, 0.1667, 0.0681], ["C", 0.6667, 0.5, 0.0681], ["C", 0.8333, 0.8333, 0.0681], ["C", 0.6667, 1.0, 0.0681], ["C", 0.8333, 0.3333, 0.0681], ["C", 0.0, 0.6667, 0.0681], ["C", 0.0, 0.1667, 0.0681], ["Si", 0.1667, 0.5, 0.1091], ["Si", 0.3333, 0.8333, 0.1091], ["Si", 0.1667, 1.0, 0.1091], ["Si", 0.3333, 0.3333, 0.1091], ["Si", 0.5, 0.6667, 0.1091], ["Si", 0.5, 0.1667, 0.1091], ["Si", 0.6667, 0.5, 0.1091], ["Si", 0.8333, 0.8333, 0.1091], ["Si", 0.6667, 1.0, 0.1091], ["Si", 0.8333, 0.3333, 0.1091], ["Si", 0.0, 0.6667, 0.1091], ["Si", 0.0, 0.1667, 0.1091], ["C", 0.1667, 0.6667, 0.1227], ["C", 0.3333, 0.0, 0.1227], ["C", 0.1667, 0.1667, 0.1227], ["C", 0.3333, 0.5, 0.1227], ["C", 0.5, 0.8333, 0.1227], ["C", 0.5, 0.3333, 0.1227], ["C", 0.6667, 0.6667, 0.1227], ["C", 0.8333, 0.0, 0.1227], ["C", 0.6667, 0.1667, 0.1227], ["C", 0.8333, 0.5, 0.1227], ["C", 0.0, 0.8333, 0.1227], ["C", 0.0, 0.3333, 0.1227], ["Si", 0.1667, 0.6667, 0.1636], ["Si", 0.3333, 0.0, 0.1636], ["Si", 0.1667, 0.1667, 0.1636], ["Si", 0.3333, 0.5, 0.1636], ["Si", 0.5, 0.8333, 0.1636], ["Si", 0.5, 0.3333, 0.1636], ["Si", 0.6667, 0.6667, 0.1636], ["Si", 0.8333, 0.0, 0.1636], ["Si", 0.6667, 0.1667, 0.1636], ["Si", 0.8333, 0.5, 0.1636], ["Si", 0.0, 0.8333, 0.1636], ["Si", 0.0, 0.3333, 0.1636], ["C", 1.0, 0.5, 0.1771], ["C", 0.1667, 0.8333, 0.1771], ["C", 0.0, 0.0, 0.1771], ["C", 0.1667, 0.3333, 0.1771], ["C", 0.3333, 0.6667, 0.1771], ["C", 0.3333, 0.1667, 0.1771], ["C", 0.5, 0.5, 0.1771], ["C", 0.6667, 0.8333, 0.1771], ["C", 0.5, 1.0, 0.1771], ["C", 0.6667, 0.3333, 0.1771], ["C", 0.8333, 0.6667, 0.1771], ["C", 0.8333, 0.1667, 0.1771], ["Si", 1.0, 0.5, 0.2182], ["Si", 0.1667, 0.8333, 0.2182], ["Si", 0.0, 0.0, 0.2182], ["Si", 0.1667, 0.3333, 0.2182], ["Si", 0.3333, 0.6667, 0.2182], ["Si", 0.3333, 0.1667, 0.2182], ["Si", 0.5, 0.5, 0.2182], ["Si", 0.6667, 0.8333, 0.2182], ["Si", 0.5, 1.0, 0.2182], ["Si", 0.6667, 0.3333, 0.2182], ["Si", 0.8333, 0.6667, 0.2182], ["Si", 0.8333, 0.1667, 0.2182], ["C", 0.1667, 0.6667, 0.2318], ["C", 0.3333, 0.0, 0.2318], ["C", 0.1667, 0.1667, 0.2318], ["C", 0.3333, 0.5, 0.2318], ["C", 0.5, 0.8333, 0.2318], ["C", 0.5, 0.3333, 0.2318], ["C", 0.6667, 0.6667, 0.2318], ["C", 0.8333, 0.0, 0.2318], ["C", 0.6667, 0.1667, 0.2318], ["C", 0.8333, 0.5, 0.2318], ["C", 0.0, 0.8333, 0.2318], ["C", 0.0, 0.3333, 0.2318], ["H", 0.1667, 0.6667, 0.255], ["H", 0.3333, 0.0, 0.255], ["H", 0.1667, 0.1667, 0.255], ["H", 0.3333, 0.5, 0.255], ["H", 0.5, 0.8333, 0.255], ["H", 0.5, 0.3333, 0.255], ["H", 0.6667, 0.6667, 0.255], ["H", 0.8333, 0.0, 0.255], ["H", 0.6667, 0.1667, 0.255], ["H", 0.8333, 0.5, 0.255], ["H", 0.0, 0.8333, 0.255], ["H", 0.0, 0.3333, 0.255], ["O", 0.1859, 0.834, 0.6292], ["Tb", 0.973, 0.5015, 0.7741], ["O", 0.8206, 0.1657, 0.6302], ["Tb", 0.1264, 0.4685, 0.6554], ["O", 0.2399, 0.8117, 0.854], ["Tb", 0.8507, 0.0233, 0.6615], ["N", 0.0934, 0.8048, 0.7013], ["O", 0.8488, 0.606, 0.7547], ["N", 0.6703, 0.3457, 0.9595], ["O", 0.5625, 0.0135, 0.7618], ["O", 0.5738, 0.5794, 0.7145], ["O", 0.3087, 0.6347, 0.6278], ["Tb", 0.8904, 0.0617, 0.7794], ["O", 0.0253, 0.3062, 0.7898], ["O", 0.3229, 0.1709, 0.6305], ["N", 0.7168, 0.9115, 0.8937], ["Tb", 0.8857, 0.2763, 0.8444], ["Tb", 0.4587, 0.8292, 0.652], ["N", 0.846, 0.5582, 0.9027], ["O", 0.7462, 0.8138, 0.7668], ["O", 0.3523, 0.665, 0.9643], ["Tb", 0.1854, 0.0117, 0.7949], ["N", 0.1006, 0.0816, 0.6781], ["O", 0.5412, 0.1866, 0.7096], ["O", 0.2018, 0.0743, 0.8425], ["Tb", 0.6026, 0.3329, 0.8104], ["O", 0.447, 0.0681, 0.8111], ["O", 0.2942, 0.4585, 0.829], ["Ge", 0.6765, 0.0565, 0.8971], ["O", 0.8426, 0.4393, 0.8154], ["O", 0.6366, 0.5507, 0.8076], ["N", 0.2845, 0.6518, 0.6868], ["O", 0.6592, 0.3437, 0.6286], ["Tb", 0.6512, 0.8509, 0.7217], ["Ge", 0.5739, 0.0096, 0.8023], ["Tb", 0.5335, 0.6606, 0.7883], ["O", 0.3295, 0.1803, 0.9651], ["O", 0.1663, 0.3413, 0.9639], ["Tb", 0.0358, 0.8531, 0.656], ["O", 0.8703, 0.7315, 0.847], ["Ge", 0.2339, 0.2267, 0.655], ["Tb", 0.8649, 0.3883, 0.9311], ["O", 0.8392, 0.6809, 0.631], ["O", 0.1541, 0.621, 0.7405], ["N", 0.8386, 0.2278, 0.8945], ["O", 0.9921, 0.5015, 0.629], ["Tb", 0.9432, 0.9733, 0.8572], ["O", 0.0656, 0.0294, 0.7539], ["Tb", 0.3848, 0.0542, 0.8591], ["Tb", 0.6581, 0.5429, 0.8642], ["Tb", 0.4797, 0.1599, 0.9405], ["O", 0.7293, 0.4451, 0.6829], ["O", 0.84, 0.6885, 0.9664], ["Tb", 0.6556, 0.5766, 0.6621], ["O", 0.9146, 0.2687, 0.6819], ["O", 0.495, 0.5011, 0.6295], ["N", 0.5511, 0.5677, 0.9032], ["Ge", 0.172, 0.7002, 0.7059], ["O", 0.6316, 0.9601, 0.6835], ["N", 0.5007, 0.3051, 0.854], ["N", 0.1991, 0.8481, 0.9599], ["O", 0.0149, 0.5128, 0.9638], ["Tb", 0.2693, 0.2925, 0.8613], ["O", 0.8488, 0.1917, 0.9621], ["O", 0.0951, 0.7851, 0.7874], ["O", 0.9825, 0.9919, 0.6276], ["O", 0.6588, 0.8358, 0.6318], ["Tb", 0.024, 0.722, 0.8743], ["O", 0.0339, 0.2045, 0.8506], ["Tb", 0.305, 0.7952, 0.7695], ["O", 0.5559, 0.6957, 0.8502], ["O", 0.8582, 0.3491, 0.7384], ["Tb", 0.2088, 0.1608, 0.7188], ["Ge", 0.4973, 0.122, 0.7447], ["O", 0.8171, 0.8226, 0.6913], ["Tb", 0.0097, 0.1732, 0.9333], ["N", 0.7478, 0.0891, 0.8162], ["Ge", 0.5539, 0.7293, 0.8895], ["Tb", 0.0175, 0.8472, 0.9394], ["Tb", 0.3386, 0.4917, 0.9316], ["Tb", 0.6833, 0.2298, 0.6627], ["O", 0.0483, 0.9171, 0.8934], ["O", 0.5473, 0.2845, 0.7636], ["O", 0.4973, 0.506, 0.9654], ["Tb", 0.6812, 0.5454, 0.9373], ["O", 0.3109, 0.0111, 0.751], ["O", 0.5108, 0.0014, 0.9645], ["O", 0.1649, 0.3148, 0.6301], ["O", 0.8405, 0.0756, 0.7318], ["Tb", 0.8628, 0.718, 0.7997], ["Ge", 0.2079, 0.4311, 0.7952], ["Tb", 0.934, 0.8137, 0.7306], ["O", 0.3392, 0.4463, 0.7701], ["O", 0.5105, 0.0265, 0.6304], ["Tb", 0.6773, 0.4384, 0.7266], ["O", 0.963, 0.9536, 0.8088], ["N", 0.9945, 0.0093, 0.9617], ["Tb", 0.3422, 0.5223, 0.7211], ["O", 0.1962, 0.5925, 0.7977], ["N", 0.3614, 0.6765, 0.897], ["O", 0.1192, 0.3163, 0.7255], ["O", 0.3305, 0.357, 0.6833], ["Ge", 0.9327, 0.2579, 0.7197], ["O", 0.4515, 0.7242, 0.7477], ["Tb", 0.3363, 0.6802, 0.8467], ["O", 0.208, 0.298, 0.9056], ["O", 0.463, 0.8182, 0.806], ["N", 0.4964, 0.0309, 0.9011], ["Tb", 0.3582, 0.8221, 0.9338]]}, "structure_after_r2scan": {"lattice_angstrom": [[9.228, 5.328, 0.0], [-9.228, 5.328, 0.0], [0.0, 0.0, 46.163]], "sites_fractional": [["Si", 0.9947, 0.5, 0.5937], ["Si", 0.1708, 0.8318, 0.5936], ["Si", 0.9944, 0.9944, 0.5923], ["Si", 0.1656, 0.3261, 0.5927], ["Si", 0.3226, 0.6551, 0.5922], ["Si", 0.3311, 0.1657, 0.5936], ["Si", 0.4964, 0.4985, 0.5938], ["Si", 0.6644, 0.8314, 0.595], ["Si", 0.5007, 0.0062, 0.5947], ["Si", 0.6624, 0.3356, 0.5944], ["Si", 0.8322, 0.6664, 0.5943], ["Si", 0.8298, 0.1655, 0.5946], ["C", 0.1623, 0.6634, 0.5792], ["C", 0.3341, 0.0014, 0.5803], ["C", 0.1634, 0.1615, 0.5797], ["C", 0.3296, 0.4939, 0.5792], ["C", 0.4949, 0.8311, 0.5822], ["C", 0.4963, 0.3321, 0.58], ["C", 0.6652, 0.6665, 0.5807], ["C", 0.8289, 0.9986, 0.5802], ["C", 0.6664, 0.1694, 0.5806], ["C", 0.8295, 0.4995, 0.5802], ["C", 0.0005, 0.8305, 0.5802], ["C", 0.9993, 0.3319, 0.5813], ["Si", 0.1655, 0.6661, 0.5388], ["Si", 0.3338, 0.0005, 0.5393], ["Si", 0.1664, 0.1659, 0.5389], ["Si", 0.3326, 0.4985, 0.5388], ["Si", 0.4991, 0.8332, 0.5399], ["Si", 0.4995, 0.333, 0.5393], ["Si", 0.6667, 0.6668, 0.5396], ["Si", 0.832, 0.9995, 0.5393], ["Si", 0.6665, 0.1673, 0.5395], ["Si", 0.8325, 0.5001, 0.5393], ["Si", 1.0, 0.8322, 0.5393], ["Si", 1.0, 0.3331, 0.5395], ["C", 0.1667, 0.5, 0.5256], ["C", 0.3333, 0.8333, 0.5256], ["C", 0.1667, 1.0, 0.5256], ["C", 0.3333, 0.3333, 0.5256], ["C", 0.5, 0.6667, 0.5256], ["C", 0.5, 0.1667, 0.5256], ["C", 0.6667, 0.5, 0.5256], ["C", 0.8333, 0.8333, 0.5256], ["C", 0.6667, 1.0, 0.5256], ["C", 0.8333, 0.3333, 0.5256], ["C", 0.0, 0.6667, 0.5256], ["C", 0.0, 0.1667, 0.5256], ["Si", 0.1667, 0.5, 0.4846], ["Si", 0.3333, 0.8333, 0.4846], ["Si", 0.1667, 1.0, 0.4846], ["Si", 0.3333, 0.3333, 0.4846], ["Si", 0.5, 0.6667, 0.4846], ["Si", 0.5, 0.1667, 0.4846], ["Si", 0.6667, 0.5, 0.4846], ["Si", 0.8333, 0.8333, 0.4846], ["Si", 0.6667, 1.0, 0.4846], ["Si", 0.8333, 0.3333, 0.4846], ["Si", 0.0, 0.6667, 0.4846], ["Si", 0.0, 0.1667, 0.4846], ["C", 0.1667, 0.6667, 0.4709], ["C", 0.3333, 0.0, 0.4709], ["C", 0.1667, 0.1667, 0.4709], ["C", 0.3333, 0.5, 0.4709], ["C", 0.5, 0.8333, 0.4709], ["C", 0.5, 0.3333, 0.4709], ["C", 0.6667, 0.6667, 0.4709], ["C", 0.8333, 0.0, 0.4709], ["C", 0.6667, 0.1667, 0.4709], ["C", 0.8333, 0.5, 0.4709], ["C", 0.0, 0.8333, 0.4709], ["C", 0.0, 0.3333, 0.4709], ["Si", 0.1667, 0.6667, 0.43], ["Si", 0.3333, 0.0, 0.43], ["Si", 0.1667, 0.1667, 0.43], ["Si", 0.3333, 0.5, 0.43], ["Si", 0.5, 0.8333, 0.43], ["Si", 0.5, 0.3333, 0.43], ["Si", 0.6667, 0.6667, 0.43], ["Si", 0.8333, 0.0, 0.43], ["Si", 0.6667, 0.1667, 0.43], ["Si", 0.8333, 0.5, 0.43], ["Si", 0.0, 0.8333, 0.43], ["Si", 0.0, 0.3333, 0.43], ["C", 1.0, 0.5, 0.4165], ["C", 0.1667, 0.8333, 0.4165], ["C", 0.0, 0.0, 0.4165], ["C", 0.1667, 0.3333, 0.4165], ["C", 0.3333, 0.6667, 0.4165], ["C", 0.3333, 0.1667, 0.4165], ["C", 0.5, 0.5, 0.4165], ["C", 0.6667, 0.8333, 0.4165], ["C", 0.5, 1.0, 0.4165], ["C", 0.6667, 0.3333, 0.4165], ["C", 0.8333, 0.6667, 0.4165], ["C", 0.8333, 0.1667, 0.4165], ["Si", 1.0, 0.5, 0.3755], ["Si", 0.1667, 0.8333, 0.3755], ["Si", 0.0, 0.0, 0.3755], ["Si", 0.1667, 0.3333, 0.3755], ["Si", 0.3333, 0.6667, 0.3755], ["Si", 0.3333, 0.1667, 0.3755], ["Si", 0.5, 0.5, 0.3755], ["Si", 0.6667, 0.8333, 0.3755], ["Si", 0.5, 1.0, 0.3755], ["Si", 0.6667, 0.3333, 0.3755], ["Si", 0.8333, 0.6667, 0.3755], ["Si", 0.8333, 0.1667, 0.3755], ["C", 0.1667, 0.6667, 0.3618], ["C", 0.3333, 0.0, 0.3618], ["C", 0.1667, 0.1667, 0.3618], ["C", 0.3333, 0.5, 0.3618], ["C", 0.5, 0.8333, 0.3618], ["C", 0.5, 0.3333, 0.3618], ["C", 0.6667, 0.6667, 0.3618], ["C", 0.8333, 0.0, 0.3618], ["C", 0.6667, 0.1667, 0.3618], ["C", 0.8333, 0.5, 0.3618], ["C", 0.0, 0.8333, 0.3618], ["C", 0.0, 0.3333, 0.3618], ["H", 0.1667, 0.6667, 0.3386], ["H", 0.3333, 0.0, 0.3386], ["H", 0.1667, 0.1667, 0.3386], ["H", 0.3333, 0.5, 0.3386], ["H", 0.5, 0.8333, 0.3386], ["H", 0.5, 0.3333, 0.3386], ["H", 0.6667, 0.6667, 0.3386], ["H", 0.8333, 0.0, 0.3386], ["H", 0.6667, 0.1667, 0.3386], ["H", 0.8333, 0.5, 0.3386], ["H", 0.0, 0.8333, 0.3386], ["H", 0.0, 0.3333, 0.3386], ["Si", 0.005, 0.5036, 0.9987], ["Si", 0.1776, 0.8365, 0.9971], ["Si", 0.0024, 0.9997, 0.9981], ["Si", 0.1644, 0.332, 0.9999], ["Si", 0.3347, 0.6617, 0.9998], ["Si", 0.3315, 0.1696, 1.0], ["Si", 0.4976, 0.4978, 0.0007], ["Si", 0.6695, 0.8353, 0.0075], ["Si", 0.5038, 0.0025, 0.0001], ["Si", 0.6678, 0.3352, 0.9975], ["Si", 0.8395, 0.6707, 0.0014], ["Si", 0.836, 0.1724, 0.9984], ["C", 0.1716, 0.6685, 0.0128], ["C", 0.3375, 0.0034, 0.0131], ["C", 0.1649, 0.1666, 0.0137], ["C", 0.3327, 0.4976, 0.014], ["C", 0.5004, 0.8329, 0.0135], ["C", 0.5022, 0.3346, 0.0134], ["C", 0.6679, 0.6668, 0.0139], ["C", 0.8358, 0.0036, 0.0129], ["C", 0.6693, 0.1693, 0.0127], ["C", 0.8351, 0.5009, 0.0128], ["C", 0.0069, 0.8358, 0.013], ["C", 0.0007, 0.3353, 0.0135], ["Si", 0.167, 0.6667, 0.0538], ["Si", 0.3336, 0.0006, 0.054], ["Si", 0.1663, 0.1663, 0.0542], ["Si", 0.332, 0.4985, 0.0546], ["Si", 0.4992, 0.8332, 0.0553], ["Si", 0.5003, 0.333, 0.0541], ["Si", 0.6667, 0.666, 0.0554], ["Si", 0.8345, 0.0015, 0.0549], ["Si", 0.6672, 0.1682, 0.0539], ["Si", 0.8338, 0.4995, 0.0539], ["Si", 0.0028, 0.8342, 0.0539], ["Si", 0.9999, 0.3339, 0.0541], ["C", 0.1667, 0.5, 0.0681], ["C", 0.3333, 0.8333, 0.0681], ["C", 0.1667, 1.0, 0.0681], ["C", 0.3333, 0.3333, 0.0681], ["C", 0.5, 0.6667, 0.0681], ["C", 0.5, 0.1667, 0.0681], ["C", 0.6667, 0.5, 0.0681], ["C", 0.8333, 0.8333, 0.0681], ["C", 0.6667, 1.0, 0.0681], ["C", 0.8333, 0.3333, 0.0681], ["C", 0.0, 0.6667, 0.0681], ["C", 0.0, 0.1667, 0.0681], ["Si", 0.1667, 0.5, 0.1091], ["Si", 0.3333, 0.8333, 0.1091], ["Si", 0.1667, 1.0, 0.1091], ["Si", 0.3333, 0.3333, 0.1091], ["Si", 0.5, 0.6667, 0.1091], ["Si", 0.5, 0.1667, 0.1091], ["Si", 0.6667, 0.5, 0.1091], ["Si", 0.8333, 0.8333, 0.1091], ["Si", 0.6667, 1.0, 0.1091], ["Si", 0.8333, 0.3333, 0.1091], ["Si", 0.0, 0.6667, 0.1091], ["Si", 0.0, 0.1667, 0.1091], ["C", 0.1667, 0.6667, 0.1227], ["C", 0.3333, 0.0, 0.1227], ["C", 0.1667, 0.1667, 0.1227], ["C", 0.3333, 0.5, 0.1227], ["C", 0.5, 0.8333, 0.1227], ["C", 0.5, 0.3333, 0.1227], ["C", 0.6667, 0.6667, 0.1227], ["C", 0.8333, 0.0, 0.1227], ["C", 0.6667, 0.1667, 0.1227], ["C", 0.8333, 0.5, 0.1227], ["C", 0.0, 0.8333, 0.1227], ["C", 0.0, 0.3333, 0.1227], ["Si", 0.1667, 0.6667, 0.1636], ["Si", 0.3333, 0.0, 0.1636], ["Si", 0.1667, 0.1667, 0.1636], ["Si", 0.3333, 0.5, 0.1636], ["Si", 0.5, 0.8333, 0.1636], ["Si", 0.5, 0.3333, 0.1636], ["Si", 0.6667, 0.6667, 0.1636], ["Si", 0.8333, 0.0, 0.1636], ["Si", 0.6667, 0.1667, 0.1636], ["Si", 0.8333, 0.5, 0.1636], ["Si", 0.0, 0.8333, 0.1636], ["Si", 0.0, 0.3333, 0.1636], ["C", 1.0, 0.5, 0.1771], ["C", 0.1667, 0.8333, 0.1771], ["C", 0.0, 0.0, 0.1771], ["C", 0.1667, 0.3333, 0.1771], ["C", 0.3333, 0.6667, 0.1771], ["C", 0.3333, 0.1667, 0.1771], ["C", 0.5, 0.5, 0.1771], ["C", 0.6667, 0.8333, 0.1771], ["C", 0.5, 1.0, 0.1771], ["C", 0.6667, 0.3333, 0.1771], ["C", 0.8333, 0.6667, 0.1771], ["C", 0.8333, 0.1667, 0.1771], ["Si", 1.0, 0.5, 0.2182], ["Si", 0.1667, 0.8333, 0.2182], ["Si", 0.0, 0.0, 0.2182], ["Si", 0.1667, 0.3333, 0.2182], ["Si", 0.3333, 0.6667, 0.2182], ["Si", 0.3333, 0.1667, 0.2182], ["Si", 0.5, 0.5, 0.2182], ["Si", 0.6667, 0.8333, 0.2182], ["Si", 0.5, 1.0, 0.2182], ["Si", 0.6667, 0.3333, 0.2182], ["Si", 0.8333, 0.6667, 0.2182], ["Si", 0.8333, 0.1667, 0.2182], ["C", 0.1667, 0.6667, 0.2318], ["C", 0.3333, 0.0, 0.2318], ["C", 0.1667, 0.1667, 0.2318], ["C", 0.3333, 0.5, 0.2318], ["C", 0.5, 0.8333, 0.2318], ["C", 0.5, 0.3333, 0.2318], ["C", 0.6667, 0.6667, 0.2318], ["C", 0.8333, 0.0, 0.2318], ["C", 0.6667, 0.1667, 0.2318], ["C", 0.8333, 0.5, 0.2318], ["C", 0.0, 0.8333, 0.2318], ["C", 0.0, 0.3333, 0.2318], ["H", 0.1667, 0.6667, 0.255], ["H", 0.3333, 0.0, 0.255], ["H", 0.1667, 0.1667, 0.255], ["H", 0.3333, 0.5, 0.255], ["H", 0.5, 0.8333, 0.255], ["H", 0.5, 0.3333, 0.255], ["H", 0.6667, 0.6667, 0.255], ["H", 0.8333, 0.0, 0.255], ["H", 0.6667, 0.1667, 0.255], ["H", 0.8333, 0.5, 0.255], ["H", 0.0, 0.8333, 0.255], ["H", 0.0, 0.3333, 0.255], ["O", 0.1861, 0.8313, 0.6287], ["Tb", 0.9808, 0.4835, 0.7746], ["O", 0.8247, 0.1638, 0.6303], ["Tb", 0.1209, 0.4596, 0.6548], ["O", 0.2414, 0.7939, 0.8502], ["Tb", 0.8541, 0.0145, 0.6613], ["N", 0.102, 0.7954, 0.701], ["O", 0.8561, 0.5877, 0.7555], ["N", 0.6645, 0.3329, 0.9594], ["O", 0.5683, 0.9964, 0.7617], ["O", 0.5822, 0.5616, 0.7141], ["O", 0.3017, 0.6271, 0.6272], ["Tb", 0.8942, 0.0457, 0.7798], ["O", 0.0352, 0.288, 0.7878], ["O", 0.3257, 0.1657, 0.6297], ["N", 0.7035, 0.8771, 0.8976], ["Tb", 0.8907, 0.2625, 0.8477], ["Tb", 0.4619, 0.8192, 0.6512], ["N", 0.8396, 0.5347, 0.9016], ["O", 0.753, 0.7961, 0.7681], ["O", 0.3527, 0.6576, 0.9646], ["Tb", 0.1972, 0.0017, 0.7941], ["N", 0.1039, 0.0727, 0.6775], ["O", 0.5415, 0.1708, 0.7096], ["O", 0.2118, 0.0708, 0.8432], ["Tb", 0.6202, 0.3145, 0.8112], ["O", 0.4453, 0.0458, 0.8106], ["O", 0.3142, 0.4429, 0.8261], ["Ge", 0.6743, 0.0295, 0.8987], ["O", 0.863, 0.4361, 0.8183], ["O", 0.6462, 0.5309, 0.8085], ["N", 0.2899, 0.6388, 0.6867], ["O", 0.6564, 0.3449, 0.6298], ["Tb", 0.6572, 0.8333, 0.7209], ["Ge", 0.578, 0.9945, 0.8022], ["Tb", 0.5366, 0.6367, 0.7884], ["O", 0.3284, 0.1777, 0.965], ["O", 0.1597, 0.3332, 0.9644], ["Tb", 0.0318, 0.8391, 0.6561], ["O", 0.8832, 0.7232, 0.8481], ["Ge", 0.236, 0.2172, 0.6546], ["Tb", 0.8591, 0.3691, 0.9322], ["O", 0.8348, 0.6726, 0.6303], ["O", 0.1575, 0.6066, 0.7403], ["N", 0.8414, 0.1979, 0.8964], ["O", 0.9891, 0.5004, 0.629], ["Tb", 0.9775, 0.9703, 0.8576], ["O", 0.0736, 0.0162, 0.7542], ["Tb", 0.3854, 0.0337, 0.8592], ["Tb", 0.6676, 0.5274, 0.864], ["Tb", 0.4717, 0.1477, 0.9396], ["O", 0.7462, 0.4262, 0.6839], ["O", 0.8349, 0.6786, 0.9661], ["Tb", 0.6523, 0.5361, 0.6596], ["O", 0.9148, 0.2504, 0.6824], ["O", 0.4902, 0.4983, 0.6287], ["N", 0.534, 0.5306, 0.9013], ["Ge", 0.1802, 0.6898, 0.7058], ["O", 0.6334, 0.9481, 0.6839], ["N", 0.5132, 0.2859, 0.8539], ["N", 0.1991, 0.8424, 0.96], ["O", 0.0095, 0.5071, 0.9636], ["Tb", 0.2903, 0.2929, 0.8628], ["O", 0.8451, 0.1825, 0.963], ["O", 0.1044, 0.7733, 0.7871], ["O", 0.9849, 0.9852, 0.6274], ["O", 0.6627, 0.8364, 0.631], ["Tb", 0.031, 0.6944, 0.8738], ["O", 0.0509, 0.2039, 0.8502], ["Tb", 0.3131, 0.78, 0.7693], ["O", 0.5558, 0.6797, 0.8503], ["O", 0.8643, 0.3283, 0.7393], ["Tb", 0.2197, 0.1446, 0.7179], ["Ge", 0.5037, 0.1061, 0.7448], ["O", 0.8261, 0.8125, 0.6922], ["Tb", 0.0062, 0.1621, 0.9344], ["N", 0.7517, 0.0919, 0.8158], ["Ge", 0.5416, 0.6998, 0.8896], ["Tb", 0.0157, 0.8342, 0.9389], ["Tb", 0.3327, 0.4746, 0.9324], ["Tb", 0.6852, 0.2138, 0.6627], ["O", 0.0783, 0.897, 0.8928], ["O", 0.5551, 0.2666, 0.7643], ["O", 0.4994, 0.504, 0.9654], ["Tb", 0.6776, 0.5312, 0.9369], ["O", 0.3173, 0.993, 0.7504], ["O", 0.5074, 0.9947, 0.9645], ["O", 0.167, 0.3092, 0.6303], ["O", 0.8474, 0.0565, 0.7318], ["Tb", 0.8722, 0.7038, 0.8005], ["Ge", 0.2166, 0.409, 0.7936], ["Tb", 0.9404, 0.7982, 0.7314], ["O", 0.3455, 0.4236, 0.7681], ["O", 0.5113, 0.0208, 0.6306], ["Tb", 0.6825, 0.4234, 0.7271], ["O", 0.9745, 0.9429, 0.8095], ["N", 0.9911, 0.9952, 0.9618], ["Tb", 0.3482, 0.5049, 0.7198], ["O", 0.2073, 0.5725, 0.7967], ["N", 0.3486, 0.6519, 0.8962], ["O", 0.1256, 0.2989, 0.724], ["O", 0.3467, 0.3414, 0.6826], ["Ge", 0.9383, 0.2392, 0.7199], ["O", 0.4574, 0.7048, 0.7476], ["Tb", 0.3366, 0.6595, 0.8447], ["O", 0.2075, 0.2735, 0.9066], ["O", 0.4742, 0.803, 0.8057], ["N", 0.4977, 0.0133, 0.9012], ["Tb", 0.3547, 0.8094, 0.934]]}, "definitions": "The barrier for holes is the channel's valence edge less the insulator's, and that for electrons is the insulator's conduction edge less the channel's. By our own rule, the glass's valence edge passes over one filled level for every 20 anions, which in oxides usually puts it 0.2 to 0.7 eV under the highest, and with nitrogen can put it further. Its conduction edge passes over up to as many empty levels that are spread over fewer than ten atoms.", "run_times": ["r²SCAN and HSE06 on the channel's crystal in our DFT code (8 atoms): 8 s on 16 vCPUs (Intel Xeon).", "melt, quench and vibrations of the glass with PET-MAD, 6 runs (98 atoms): 999 to 2,184 s each on 4 vCPUs (AMD EPYC, Intel Xeon).", "r²SCAN relaxation of the glass in our DFT code, 6 runs (98 atoms): 214 to 774 s each on 16 vCPUs (AMD EPYC, Intel Xeon).", "levels of the glass in our DFT code, once with HSE06 and twice with dielectric-dependent PBE0, 6 runs (98 atoms): 334 to 624 s each on 16 vCPUs (Intel Xeon).", "melt and quench of the insulator on the channel with PET-MAD, 10 runs (277 atoms): 549 to 6,176 s each on 16 vCPUs (AMD EPYC, Intel Xeon).", "r²SCAN relaxation of the stack in our DFT code, 10 runs (373 atoms): 424 to 878 s each on 16 vCPUs (AMD EPYC, Intel Xeon)."]}